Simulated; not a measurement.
{"material": "amorphous Sb₄₂Te₅₈", "family": "selector and phase-change alloys", "design": {"base": "Sb", "second": "Te", "second_percent": 58, "third": null, "third_percent": 0, "fourth": null, "fourth_percent": 0}, "nominal_atomic_percent": {"Sb": 42.0, "Te": 58.0}, "method": "One cell of this glass, which learned potentials quenched from the melt and DFT then relaxed. One cell's values scatter about the glass's. The melts were cooled under a load, which was chosen to bring six trial glasses near their measured densities. So fast a quench leaves more disorder than a real glass has, and the composition may really crystallise or unmix. VASP then calculated the cells in r²SCAN+rVV10 at one k-point, without spin. A cell counts as relaxed if no force is over 0.15 eV/Å. A learned potential proposes how the ions follow a strain or a field, and directions in which it slides are pinned. That can leave one cell's modulus a fifth too high. The moduli are Voigt's averages, an upper bound. Neighbours are counted within 0.4 Å of the sum of their covalent radii but not across four-membered rings, and their means are over the atoms. The mean bond length averages each kind of bond's median. The formation energy is from the elements' crystals and molecules, whose runs had their own cutoff and k-meshes, with no correction. The electrons' responses are plain r²SCAN's. The spectrum is of independent electrons on a finer mesh, with the empty bands raised by HSE06's shift. Tauc's line is fitted where α is 100,000 to 400,000 per cm. The index is at 1550 nm, from that spectrum alone. The index leaves out the defects' absorption, below the Tauc gap or under 0.25 eV in r²SCAN. A nearly gapless cell's index can be a fifth from the others'.", "check_against_measurements": {"summary": "Against measurements on chalcogenide films and glasses, this method's mean error, and its root-mean-square error in a change, were: density 3% low and 4% (32 cases, and 1 with no value); Young's modulus 14% low and 20% (32 cases); index 7% high and 11% (18 cases); dielectric constant κ 4% high and 24% (8 cases, and 2 with no value); Tauc gap 22% low and 29% (27 cases). Over amorphous materials of all sorts, they were 1% high and 2% for 50 bond lengths, and 1% high and 13% for 53 coordination numbers. Between like materials the Tauc gap did no better than predicting no change. There were too few cases to judge dielectric constant κ. No formation energy or thermal conductivity was compared.", "properties": {"density": {"bar": "met", "least_change_taken_as_resolved": "10%"}, "Young's modulus": {"bar": "missed, with an error in a change of 20%, against a bar of 13% and 44% for predicting no change", "least_change_taken_as_resolved": "22%"}, "refractive index": {"bar": "missed, with an error in a change of 11%, against a bar of 3.5% and 22% for predicting no change", "least_change_taken_as_resolved": "13%"}, "mean bond length": {"bar": "missed, with an error in a change of 2.7% among films, against a bar of 2% and 22% for predicting no change", "least_change_taken_as_resolved": "4%"}, "mean coordination number": {"bar": "missed, with an error in a change of 13% (15% among films), against a bar of 10% and 69% for predicting no change", "least_change_taken_as_resolved": "17%"}}, "failed": {"Tauc gap, between like materials": "an error in a change of 29%, against a bar of 9% and 24% for predicting no change"}}, "atoms_in_the_cell": {"Sb": 42, "Te": 58}, "density_g_per_cm3": 5.87, "youngs_modulus_gpa": 18.508, "mean_coordination": 2.58, "mean_bond_length_angstrom": 2.896, "formation_energy_ev_per_atom": -0.001, "bulk_modulus_gpa": 17.15, "shear_modulus_gpa": 7.01, "failures": [], "structure_from_the_learned_potential": {"cubic_cell_side_angstrom": 15.041, "positions_angstrom": {"Sb": [[2.445, 9.395, 4.08], [1.825, 2.072, 10.175], [1.253, 14.652, 0.024], [13.794, 13.59, 2.666], [5.998, 11.934, 9.876], [12.187, 11.259, 2.061], [0.574, 6.739, 1.607], [5.503, 7.728, 7.732], [11.382, 1.372, 1.015], [8.58, 2.645, 8.101], [14.69, 9.17, 13.026], [13.398, 7.5, 8.597], [12.214, 14.749, 7.121], [2.706, 1.96, 2.596], [12.043, 4.594, 5.124], [5.03, 13.591, 1.387], [11.539, 11.633, 13.168], [9.809, 14.09, 10.55], [4.632, 5.596, 14.58], [9.831, 3.68, 12.293], [8.91, 8.176, 4.609], [7.461, 12.661, 13.774], [3.745, 10.769, 13.17], [6.007, 11.552, 5.891], [2.321, 9.962, 9.401], [8.899, 9.898, 1.188], [6.388, 1.176, 11.633], [6.205, 0.84, 4.872], [10.801, 6.268, 11.389], [3.224, 5.846, 9.852], [9.949, 5.229, 7.592], [8.481, 5.333, 14.266], [0.702, 4.87, 12.986], [12.893, 7.845, 14.949], [4.173, 9.418, 1.657], [9.03, 13.355, 3.461], [1.295, 14.52, 6.391], [13.665, 11.964, 9.797], [8.198, 3.484, 3.202], [2.958, 3.572, 6.27], [5.13, 6.737, 2.272], [12.926, 8.889, 5.16]], "Te": [[1.211, 14.587, 12.218], [8.729, 11.474, 11.534], [14.283, 6.402, 5.992], [10.708, 11.206, 4.6], [0.613, 7.005, 11.044], [8.012, 13.852, 6.124], [3.472, 3.642, 11.89], [13.451, 2.703, 6.827], [2.476, 12.234, 0.935], [14.658, 14.852, 8.692], [6.873, 14.797, 9.211], [6.509, 3.446, 15.026], [14.638, 2.448, 11.999], [6.823, 9.82, 14.297], [4.071, 14.191, 4.017], [10.963, 1.589, 9.216], [12.866, 5.311, 13.763], [0.388, 1.787, 4.959], [1.133, 4.357, 8.595], [14.032, 11.652, 14.586], [14.117, 12.799, 5.344], [3.825, 0.97, 0.109], [4.904, 13.363, 12.618], [2.028, 4.121, 0.802], [9.763, 2.24, 5.224], [3.606, 12.17, 8.146], [10.205, 12.819, 0.564], [14.95, 9.488, 2.716], [1.412, 11.765, 11.771], [14.063, 2.29, 0.94], [4.889, 9.279, 10.957], [11.382, 7.346, 3.341], [8.569, 6.807, 9.528], [8.035, 7.205, 2.001], [2.37, 6.59, 3.8], [2.37, 8.213, 14.778], [12.44, 4.935, 9.51], [3.874, 1.229, 7.466], [2.655, 7.788, 7.509], [12.532, 9.608, 11.077], [11.689, 0.255, 3.602], [10.349, 8.628, 13.986], [7.498, 3.719, 10.681], [7.972, 5.642, 5.473], [4.762, 3.425, 3.751], [5.578, 8.631, 5.066], [7.449, 0.644, 2.213], [7.605, 10.438, 7.931], [11.187, 12.317, 8.375], [6.819, 11.419, 2.986], [5.204, 4.765, 7.778], [11.003, 8.487, 7.363], [10.488, 3.985, 1.614], [8.702, 0.451, 13.04], [14.085, 4.301, 2.991], [6.578, 6.655, 12.638], [14.93, 10.395, 7.74], [12.309, 14.135, 12.008]]}}, "structure_relaxed_by_dft": {"cubic_cell_side_angstrom": 15.241, "positions_angstrom": {"Sb": [[2.701, 9.496, 4.161], [1.638, 2.141, 10.467], [0.824, 14.489, 15.045], [13.958, 13.86, 2.75], [6.212, 12.057, 9.897], [12.465, 11.447, 2.063], [0.575, 7.216, 1.684], [5.514, 7.735, 7.756], [11.467, 1.486, 1.055], [8.812, 2.697, 8.162], [14.847, 9.2, 12.914], [13.59, 7.683, 8.807], [12.496, 14.883, 7.151], [2.598, 2.077, 2.586], [12.253, 4.647, 5.151], [4.848, 13.929, 1.346], [11.825, 12.005, 13.363], [9.982, 14.374, 10.677], [4.617, 5.675, 14.857], [9.842, 3.714, 12.432], [8.97, 8.192, 4.633], [7.662, 12.764, 13.969], [3.908, 10.868, 13.216], [6.155, 11.664, 5.857], [2.463, 10.08, 9.485], [9.152, 9.912, 1.2], [6.434, 1.108, 11.677], [6.229, 0.765, 4.938], [10.699, 6.362, 11.522], [3.401, 5.715, 10.059], [10.101, 5.327, 7.662], [8.412, 5.356, 14.399], [0.411, 4.91, 13.311], [13.154, 7.998, 15.071], [4.305, 9.583, 1.654], [9.207, 13.417, 3.526], [1.41, 14.866, 6.594], [13.883, 12.044, 9.86], [8.236, 3.375, 3.307], [2.9, 3.664, 6.357], [5.233, 6.886, 2.3], [13.084, 8.942, 5.261]], "Te": [[1.681, 14.549, 12.308], [9.065, 11.736, 11.726], [14.437, 6.464, 6.034], [10.946, 11.338, 4.538], [0.602, 7.044, 11.303], [8.114, 14.005, 6.117], [3.445, 3.606, 12.086], [13.619, 2.681, 6.946], [2.425, 12.432, 0.923], [14.82, 15.012, 8.838], [6.981, 14.918, 9.273], [6.492, 3.524, 0.116], [14.624, 2.531, 12.212], [7.111, 9.918, 14.483], [4.033, 14.391, 4.063], [11.244, 1.701, 9.224], [12.896, 5.441, 13.946], [0.435, 1.913, 5.115], [1.124, 4.464, 8.868], [14.385, 11.98, 14.748], [14.375, 13.049, 5.385], [3.647, 1.005, 0.173], [5.129, 13.452, 12.827], [1.998, 4.289, 0.899], [9.916, 2.253, 5.351], [3.781, 12.311, 8.275], [10.457, 12.936, 0.588], [0.101, 9.773, 2.867], [1.435, 11.821, 11.918], [14.138, 2.386, 0.99], [5.01, 9.401, 11.067], [11.514, 7.375, 3.472], [8.647, 6.895, 9.543], [8.166, 7.253, 2.008], [2.475, 6.68, 3.738], [2.471, 8.368, 15.036], [12.535, 5.18, 9.759], [3.722, 1.329, 7.67], [2.665, 7.842, 7.647], [12.639, 9.626, 11.07], [11.785, 0.252, 3.623], [10.621, 8.814, 14.174], [7.555, 3.659, 10.817], [8.033, 5.723, 5.616], [4.673, 3.452, 3.897], [5.678, 8.723, 5.112], [7.508, 0.641, 2.351], [7.779, 10.572, 7.938], [11.405, 12.515, 8.504], [6.991, 11.458, 3.041], [5.26, 4.789, 7.879], [11.249, 8.64, 7.469], [10.517, 4.042, 1.751], [8.757, 0.425, 13.108], [14.301, 4.339, 3.026], [6.511, 6.659, 12.755], [15.236, 10.584, 7.845], [12.407, 14.537, 12.277]]}}, "run_times": ["melt and quench on a learned NEP in LAMMPS, and an anneal on PET-MAD-S 1.6, 6 runs (100 atoms): 1,102 to 1,599 s each on 4 vCPUs (AMD EPYC).", "r²SCAN+rVV10 relaxation in VASP, 6 runs (100 atoms): 582 to 2,059 s each on 16 vCPUs (AMD EPYC, Intel Xeon).", "r²SCAN response to a field in VASP, with no result, 3 runs: 116 to 14,755 s each on 16 vCPUs (AMD EPYC).", "r²SCAN+rVV10 elastic constants in VASP, 6 runs (100 atoms): 936 to 1,760 s each on 16 vCPUs (AMD EPYC, Intel Xeon).", "HSE06 levels in VASP, 4 runs (100 atoms): 153 to 319 s each on 16 vCPUs (AMD EPYC).", "r²SCAN optical spectrum in VASP, 4 runs (100 atoms): 553 to 1,247 s each on 16 vCPUs (AMD EPYC).", "r²SCAN response to a field in VASP (100 atoms): 6,305 s on 16 vCPUs (AMD EPYC)."]}